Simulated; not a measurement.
{"formula": "CaS3O10", "space_group": "P2_1/c", "property": "point defect", "of": {"defect": "Cr on Ca's site"}, "method": {"name": "r²SCAN supercell at one k-point, searched from several starting structures in PBEsol, corrected for its size, and set against HSE06's band edges", "program": "VASP 6.6.1, with our DFT code for the band edges and the permittivity, and pydefect 0.10.1 for the correction", "known_error": "Twenty-nine levels of Ti to Cu, nearly all in tetrahedral semiconductors, were 0.2 eV from measured ones on average, but both in gaps of over 3.5 eV were 0.8 too high; formation energies were 0.5 eV off for Schottky and Frenkel pairs, nearly all in halides, and a like calculation of neutral oxygen vacancies was 0.8 eV off."}, "notes": ["Charges from +4 to −4 were calculated, in a supercell of 112 atoms whose images lie 12.4 Å apart. There, at one mean-value k-point, away from Γ, VASP relaxed 65 defect structures with PBEsol, and then, with r²SCAN, the best at each charge that the defect held. A relaxation stops, often at its first step in the second functional, once it is predicted to gain under 4 meV more in the first or 8 meV in the second, and that gain is counted. One that runs out of steps may have up to 50 meV left. The size correction (after Kumagai and Oba) uses a static permittivity of 5.3 to 6.1 by axis.", "Only the nearest neighbours are listed, so longer bonds may be left out.", "The remaining notes are on the crystal's structure and ground state.", "The gap in r²SCAN is typically 20 to 30% too narrow, by our tests."], "caution": "Some of these results are doubtful; see the notes after them.", "values": {"stable_charges": null, "transition_levels": null, "formation_energy_with_fermi_level_at_valence_band_top_eV": null, "formation_energy_with_fermi_level_in_mid_gap_eV": null}, "structure": {"cell": {"a": 8.425, "b": 9.075, "c": 12.935, "beta": 128.83}, "sites": [["Ca", "4e", 0.2259, 0.2253, 0.0228], ["S", "4e", 0.0556, 0.0763, 0.2128], ["S", "4e", 0.2961, 0.612, 0.1388], ["S", "4e", 0.3533, 0.6645, 0.502], ["O", "4e", 0.0078, 0.5759, 0.6728], ["O", "4e", 0.0918, 0.6552, 0.0795], ["O", "4e", 0.1182, 0.1609, 0.1497], ["O", "4e", 0.1646, 0.1045, 0.3511], ["O", "4e", 0.1784, 0.6497, 0.3488], ["O", "4e", 0.3196, 0.5644, 0.5716], ["O", "4e", 0.328, 0.0423, 0.6338], ["O", "4e", 0.3299, 0.6721, 0.0273], ["O", "4e", 0.4526, 0.6863, 0.26], ["O", "4e", 0.4608, 0.1578, 0.9793]], "relaxed_in": "r²SCAN", "starting_structure": "a calculated one from the Materials Project"}, "ground_state": {"method": "r²SCAN", "program": "our DFT code", "energy_above_hull_meV_per_atom": 0, "magnetic_order": "none"}, "notes_on_the_results": {"notes": ["The band edges are HSE06's, by our DFT code, 7.3 eV apart. Aligned by the mean electrostatic potential, HSE06's valence-band top lies 0.86 eV below r²SCAN's, and its conduction-band bottom 0.53 eV above r²SCAN's, whose gap is 5.89 eV with the supercell's settings. Unless it is said below, a deep level stays put while those edges move, so its depth changes by that edge's shift.", "The defect's levels aren't settled, since at a charge of +4 a run didn't finish or didn't settle, and at a charge of −2 and −4 the whole cell rearranged. Started from the same rearrangement, the perfect supercell gains nothing that matters in PBEsol, so the rearrangement is the defect's own, and reaches too far for this cell.", "The study goes on without counting those runs of the defect, so none of the numbers below is settled. That leaves no calculated state at a charge of +4, though one there may be stable. It may lie far lower, so any formation energy below may be far too high, and any charge beyond those that were calculated is a guess. As the Fermi level rises through the gap, the defect's charge goes from +1 to 0, then −2, then −3, then −4. (+1/0) lies 2.66 eV above the valence-band top and 4.62 eV below the conduction-band bottom. (0/−2) lies 4.78 eV above the valence-band top and 2.50 eV below the conduction-band bottom. It takes more than one electron at once (negative U), and there the charge −1 lies 0.54 eV higher. (−2/−3) lies 4.86 eV above the valence-band top and 2.42 eV below the conduction-band bottom. (−3/−4) lies 5.53 eV above the valence-band top and 1.75 eV below the conduction-band bottom.", "At a charge of +1, with three unpaired electrons and 97% of the atoms' spin on one Cr, it has 6 O at 1.95 to 2.07 Å, where Ca had 8 O at 2.38 to 2.70 Å (of which 2 O are now 3.14 to 3.31 Å away), and lies 0.8 Å off the site, and 3 O atoms have moved 0.7 to 1.0 Å towards the defect's site. At a charge of 0, with four unpaired electrons and 97% of the atoms' spin on one Cr, it has 6 O at 2.06 to 2.63 Å, where Ca had 8 O at 2.38 to 2.70 Å (of which 2 O are now 2.72 to 3.17 Å away), and lies 0.4 Å off the site. At a charge of −2, with four unpaired electrons and 77% of the atoms' spin on one Cr, it has 5 O at 1.82 to 2.17 Å, where Ca had 8 O at 2.38 to 2.70 Å (of which 3 O are now 3.28 to 3.40 Å away), and lies 1.1 Å off the site, and 3 O atoms have moved 0.8 to 1.1 Å off their sites. At a charge of −3, with three unpaired electrons and 97% of the atoms' spin on one Cr, it has 5 O at 1.81 to 2.26 Å, where Ca had 8 O at 2.38 to 2.70 Å (of which 3 O are now 3.34 to 3.59 Å away), and lies 1.2 Å off the site, and 4 O atoms have moved 0.9 to 1.1 Å off their sites. At a charge of −4, with two unpaired electrons and 77% of the atoms' spin on one Cr, it has 5 O at 1.84 to 2.32 Å, where Ca had 8 O at 2.38 to 2.70 Å (of which 3 O are now 3.38 to 3.55 Å away), and lies 1.2 Å off the site, and 2 O atoms have moved 1.0 to 1.2 Å off their sites.", "Formation energy, not settled: 2.26 eV with the Fermi level in mid-gap (−0.41 eV at the valence-band top and −6.90 eV at the conduction-band bottom), under the conditions of growth that favour the defect most, with chemical potentials, counted from the elements at 0 K, of −5.95 eV for Cr and −9.18 eV for Ca, in equilibrium with solid SO₃ from the Materials Project, solid SO₂ from the Materials Project and solid Cr₂(SO₄)₃. Where the energy is below zero, the defect would form until it had moved the Fermi level.", "At a charge of +1 the defect can capture an electron from the conduction-band bottom, which frees 4.62 eV. Its luminescence isn't settled, since its levels aren't, so these numbers are only for information. The atoms then move, by 13.2 amu^½ Å in mass-weighted distance, and give 1.97 eV to phonons, so the emission peaks at 2.64 eV. Of that relaxation, 0.39 eV is the correction for the cell's size, mostly for the ions' polarisation beyond it. The motion and its forces are only those within the cell. By the forces that set off that motion, the phonons' mean energy is 64 meV, and so the Huang–Rhys factor is 31. That makes the band 0.83 eV wide at half its height in the cold, and 0.91 eV at 300 K. The two states' parabolas cross 0.88 eV up, which is the classical barrier to capture without light. Any error in HSE06's gap passes into these energies.", "At a charge of +4, +2, 0, −2 and −4 at least one starting structure didn't settle, or rearranged the whole cell, and is left out. Where Cr has a partly filled d or f shell, its levels are less sure, since r²SCAN misplaces such a shell. The spin isn't settled, since with four unpaired electrons the charge of −4 lies only about 0.09 eV higher than with two."]}, "run_times": {"this_property": ["Our DFT code, r²SCAN single point (56 atoms, 12 k-points): 20 s on 4 vCPUs (Intel Xeon 6975P-C).", "Our DFT code, HSE06 single point with band energies (56 atoms, 8 k-points, bands at 1 k-point): 3.1 min on 32 vCPUs (AMD EPYC).", "Our DFT code, r²SCAN single point with band energies (56 atoms, 36 k-points, bands at 4 k-points): 16 s on 16 vCPUs (AMD EPYC).", "Our DFT code, r²SCAN DFPT Γ-point phonons, permittivity and Born charges with their ground state (56 atoms, 12 k-points, further k-points of its own for the field's response): 3.6 min on 16 vCPUs (AMD EPYC).", "pydefect, finite-size charge corrections, 57 runs: 2 to 4 s each on 4 vCPUs, summing to 2.2 min.", "Its runs, timed or not, include those on the perfect crystal, and any on an element, but not those behind its hull of competing phases."]}}